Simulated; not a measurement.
{"material": "amorphous SiO₂/largely crystalline HfO₂ with an oxide layer of 50% Lu and 50% Tl", "family": "dipole layers between amorphous silica and largely crystalline hafnia", "design": {"dopant": "Tl", "codopant": "Lu", "share": 50}, "added_cations_1e14_per_cm2": {"Lu": 3.63, "Tl": 3.63}, "method": "Learned potentials made this structure. NEP89 quenched the two films, and PET-MAD relaxed them, and then, with every mass set to 25 u, melted the middle of the stack at 5000 K, held it at 3200 K for 4.5 ps, cooled it to 1400 K in 9 ps and then to 100 K, and relaxed it. r²SCAN at 500 eV (PAW, Γ point, dipole correction) then relaxed it for up to 12 steps, towards 0.12 eV/Å. Atoms tagged 0 stayed where the potentials put them, and those tagged 2 moved as one body. The undoped stacks' and crystalline oxides' values were calculated beforehand in the DFT code, with the same PAW files. A threshold shift is the vacuum step of a blank, which is the same stack with a layer of HfO₂, less this stack's.", "check_against_measurements": "This method missed its check: for six elements, differences between mean shifts were 0.32 V off, where 0.25 was allowed and predicting no change gives 0.44. That supports a large change's direction, and not its size. The other quantities are unchecked. No measured shift was compared for Lu. No measured shift was compared for Tl.", "limits": "There is no silicon channel, gate metal or fixed charge, and the layer was put at the interface by hand. The potentials have no explicit long-range electrostatics. PET-MAD's energies favour large dipoles more than r²SCAN's do, so it probably exaggerates differences between layers. The slab's free faces can set its gap. The melt's height is fixed by an assumed volume for each oxide, which the added thickness mostly repeats.", "note": "This is one small glass. Its step scatters from glass to glass by 0.6 to 1.2 V, depending on the layer, so only the mean of many is a prediction. A state's shares are as the DFT code divides it among the atoms, and another division would give other shares.", "zero_of_the_shifts": "The blank only adds HfO₂ to HfO₂, which should shift nothing, yet its vacuum step lies 0.26 ± 0.05 V from that of the stack with no layer, for an unknown cause. So the zero of these shifts is unsure by about that much, and those from the blank were mostly more negative than the measured ones.", "threshold_shift_of_all_cells_V": {"mean": -0.734, "standard_error": 0.084, "cells": 125, "mean_from_the_stack_with_no_layer": -0.454}, "r2SCAN": {"vacuum_step_hafnia_less_silica_eV": -0.913, "slab_gap_eV": 3.628, "highest_filled_state_shares": {"O": 0.64, "Si": 0.03, "Hf": 0.0, "Lu": 0.01, "Tl": 0.32}, "lowest_empty_state_shares": {"O": 0.37, "Si": 0.01, "Hf": 0.15, "Lu": 0.0, "Tl": 0.48}, "threshold_shift_V": -0.777, "largest_force_left_eV_per_angstrom": 0.084, "dopants": {"Lu": {"effective_coordination_number": 4.96, "oxygen_bond_angstrom": 2.184, "share_of_its_oxygens_on_Si": 0.83, "share_of_its_oxygens_on_Hf": 0.39}, "Tl": {"effective_coordination_number": 3.49, "oxygen_bond_angstrom": 2.728, "share_of_its_oxygens_on_Si": 0.6, "share_of_its_oxygens_on_Hf": 0.47}}, "Si_O_Si_bridges": 38, "oxygens_on_one_Si": 20, "O_O_bonds": 0}, "structure_from_the_learned_potentials": {"cell_angstrom": [10.5, 10.5, 29.0], "elements": "O O O O O O O O O Si O O Si Si O Si Si Si O O O O O O O Si O O O O O Si O O O O O O O O O O Si Si Si O Si O O O Si O O O Si Si O O Si Si Si O Si O Si Si O O Si O Si Si O Hf O O O O O O O Hf Hf O O O Hf Hf O Hf O O O Hf Hf O Hf O O O Hf O O O O O O Hf O O O O Hf O O Hf O Hf Hf O O O O Hf O Hf O O O O O Hf O Hf Hf O Hf Hf O Hf O Hf O O O O Lu Lu Lu Tl O Tl Tl O O O O O Lu Tl", "tags": "1001000100101011101011011101100011011110001100100000001011101111101100002221211212211121211222111111121212112122211111221221121112222212212221221111111111111111", "positions_angstrom": [[4.596, 2.622, 8.999], [7.977, 2.748, 6.831], [0.426, 9.484, 7.414], [0.967, 7.806, 13.4], [2.584, 2.646, 5.704], [4.185, 0.449, 6.165], [9.515, 9.741, 5.227], [2.182, 6.191, 9.991], [2.039, 4.202, 7.73], [7.746, 1.691, 8.027], [1.574, 1.866, 12.709], [6.371, 1.012, 7.57], [3.245, 1.627, 9.117], [0.568, 9.525, 5.787], [9.786, 4.17, 16.57], [6.02, 3.332, 9.512], [2.327, 7.942, 14.319], [9.56, 9.828, 8.201], [5.891, 9.973, 10.752], [1.297, 8.131, 5.29], [8.493, 5.977, 10.152], [3.682, 0.176, 9.705], [8.597, 4.931, 5.59], [9.567, 6.701, 12.278], [7.287, 2.31, 9.453], [3.831, 6.488, 10.106], [0.085, 3.268, 6.202], [8.586, 4.27, 12.338], [6.943, 6.382, 12.235], [8.351, 9.051, 7.446], [9.152, 0.88, 8.031], [5.559, 10.349, 6.823], [3.408, 3.516, 12.175], [9.086, 7.465, 14.804], [2.138, 6.81, 7.465], [2.224, 2.358, 10.108], [3.58, 8.166, 13.37], [6.403, 9.37, 13.252], [4.389, 5.889, 11.505], [9.245, 4.48, 8.174], [2.243, 1.184, 7.856], [7.773, 6.522, 7.541], [8.33, 5.789, 11.754], [2.683, 9.952, 16.422], [9.147, 3.828, 6.665], [1.614, 5.299, 5.407], [4.746, 4.416, 12.095], [8.038, 7.598, 5.204], [1.598, 0.23, 5.454], [6.657, 4.666, 8.8], [1.607, 3.85, 6.212], [4.051, 5.562, 8.724], [10.165, 6.702, 6.57], [6.602, 9.758, 5.683], [6.084, 0.135, 12.293], [1.216, 6.734, 6.13], [0.853, 4.093, 11.672], [7.382, 1.125, 12.245], [4.822, 9.516, 9.634], [2.69, 1.112, 6.287], [8.594, 3.205, 15.999], [0.057, 5.497, 14.508], [10.185, 6.909, 13.733], [4.26, 8.031, 10.07], [1.945, 2.967, 11.559], [8.066, 5.465, 8.721], [5.825, 3.657, 11.127], [9.693, 9.43, 9.731], [8.619, 6.443, 6.168], [5.19, 9.317, 8.055], [2.451, 5.576, 8.478], [8.099, 9.102, 5.834], [5.527, 3.873, 21.979], [4.057, 7.374, 23.366], [2.762, 2.127, 23.741], [5.526, 7.42, 18.657], [5.204, 9.123, 23.792], [6.941, 5.638, 20.169], [0.238, 6.468, 17.233], [8.056, 3.875, 21.789], [4.144, 5.385, 20.037], [6.644, 5.623, 22.269], [1.393, 2.126, 22.266], [6.374, 2.119, 19.976], [1.502, 9.004, 20.153], [1.779, 10.091, 17.763], [1.394, 9.125, 22.264], [1.624, 5.076, 16.153], [10.455, 2.123, 23.793], [2.54, 0.174, 19.556], [8.926, 2.5, 14.533], [2.762, 9.128, 23.738], [2.76, 5.63, 23.74], [4.057, 0.373, 23.369], [5.766, 4.103, 19.497], [1.768, 2.077, 20.094], [2.458, 4.009, 19.671], [4.846, 2.772, 15.556], [7.593, 4.455, 15.434], [3.634, 4.755, 16.591], [5.767, 8.206, 16.899], [2.807, 7.375, 21.781], [4.05, 0.928, 18.309], [5.202, 5.623, 23.791], [9.438, 7.926, 19.308], [8.011, 5.626, 23.745], [5.726, 6.802, 15.38], [3.45, 2.615, 17.026], [0.277, 3.876, 21.979], [4.085, 3.226, 18.858], [0.278, 7.376, 21.978], [10.455, 9.125, 23.792], [9.308, 7.375, 23.371], [7.723, 7.162, 17.397], [1.237, 5.631, 20.096], [8.983, 6.116, 16.275], [5.414, 4.437, 13.554], [0.779, 7.327, 19.074], [4.056, 3.873, 23.369], [8.057, 0.375, 21.787], [6.817, 9.195, 20.18], [8.013, 2.127, 23.746], [8.058, 7.374, 21.787], [5.472, 4.749, 15.824], [2.682, 7.263, 18.409], [6.644, 2.125, 22.271], [6.559, 9.933, 17.598], [1.755, 3.653, 17.791], [4.085, 9.132, 16.536], [2.807, 0.376, 21.783], [5.529, 0.375, 21.979], [9.31, 0.374, 23.37], [0.278, 0.375, 21.975], [1.392, 5.627, 22.265], [3.898, 7.406, 19.859], [5.204, 2.124, 23.796], [6.645, 9.125, 22.269], [5.77, 0.234, 19.253], [5.531, 7.374, 21.978], [9.307, 3.874, 23.373], [8.013, 9.128, 23.744], [7.582, 7.463, 19.535], [2.804, 3.875, 21.785], [10.454, 5.625, 23.794], [4.886, 1.079, 12.834], [2.87, 0.988, 15.853], [7.211, 2.978, 13.186], [0.127, 3.522, 13.559], [3.368, 1.934, 13.973], [9.132, 9.815, 12.153], [6.192, 4.5, 17.657], [8.9, 10.37, 16.428], [1.342, 8.854, 10.617], [1.868, 3.472, 14.956], [8.131, 2.134, 17.067], [1.87, 9.214, 15.24], [4.211, 9.503, 19.901], [2.452, 6.609, 15.21], [5.562, 7.497, 13.324], [9.27, 2.708, 19.327]]}, "structure_after_r2SCAN": {"cell_angstrom": [10.5, 10.5, 29.0], "elements": "O O O O O O O O O Si O O Si Si O Si Si Si O O O O O O O Si O O O O O Si O O O O O O O O O O Si Si Si O Si O O O Si O O O Si Si O O Si Si Si O Si O Si Si O O Si O Si Si O Hf O O O O O O O Hf Hf O O O Hf Hf O Hf O O O Hf Hf O Hf O O O Hf O O O O O O Hf O O O O Hf O O Hf O Hf Hf O O O O Hf O Hf O O O O O Hf O Hf Hf O Hf Hf O Hf O Hf O O O O Lu Lu Lu Tl O Tl Tl O O O O O Lu Tl", "tags": "1001000100101011101011011101100011011110001100100000001011101111101100002221211212211121211222111111121212112122211111221221121112222212212221221111111111111111", "positions_angstrom": [[4.596, 2.615, 8.995], [7.977, 2.748, 6.831], [0.426, 9.484, 7.414], [0.93, 7.809, 13.375], [2.584, 2.646, 5.704], [4.185, 0.449, 6.165], [9.515, 9.741, 5.227], [2.164, 6.191, 9.982], [2.039, 4.202, 7.73], [7.746, 1.691, 8.027], [1.487, 1.895, 12.664], [6.371, 1.012, 7.57], [3.245, 1.617, 9.118], [0.568, 9.525, 5.787], [9.74, 4.158, 16.53], [6.018, 3.326, 9.507], [2.291, 7.908, 14.299], [9.56, 9.828, 8.201], [5.89, 9.973, 10.733], [1.297, 8.131, 5.29], [8.522, 6.013, 10.129], [3.662, 0.16, 9.697], [8.597, 4.931, 5.59], [9.451, 6.839, 12.295], [7.292, 2.309, 9.456], [3.81, 6.483, 10.108], [0.085, 3.268, 6.202], [8.66, 4.321, 12.309], [6.88, 6.276, 12.174], [8.351, 9.051, 7.446], [9.152, 0.88, 8.031], [5.559, 10.349, 6.823], [3.417, 3.45, 12.16], [9.056, 7.538, 14.844], [2.138, 6.81, 7.465], [2.215, 2.362, 10.086], [3.55, 8.094, 13.351], [6.373, 9.305, 13.209], [4.337, 5.863, 11.508], [9.245, 4.48, 8.174], [2.243, 1.184, 7.856], [7.773, 6.522, 7.541], [8.327, 5.822, 11.726], [2.626, 9.899, 16.427], [9.147, 3.828, 6.665], [1.614, 5.299, 5.407], [4.724, 4.391, 12.084], [8.038, 7.598, 5.204], [1.598, 0.23, 5.454], [6.657, 4.666, 8.8], [1.607, 3.85, 6.212], [4.051, 5.562, 8.724], [10.165, 6.702, 6.57], [6.602, 9.758, 5.683], [5.938, 0.087, 12.314], [1.216, 6.734, 6.13], [0.906, 4.167, 11.637], [7.129, 1.203, 12.371], [4.81, 9.508, 9.632], [2.69, 1.112, 6.287], [8.598, 3.14, 15.963], [-0.047, 5.54, 14.487], [10.115, 6.974, 13.742], [4.252, 8.021, 10.072], [1.932, 2.98, 11.53], [8.066, 5.465, 8.721], [5.815, 3.659, 11.114], [9.674, 9.452, 9.738], [8.619, 6.443, 6.168], [5.19, 9.317, 8.055], [2.451, 5.576, 8.478], [8.099, 9.102, 5.834], [5.428, 3.795, 21.963], [3.958, 7.295, 23.35], [2.663, 2.048, 23.725], [5.44, 7.363, 18.614], [5.105, 9.045, 23.776], [6.843, 5.567, 20.148], [0.164, 6.439, 17.238], [7.958, 3.796, 21.773], [4.067, 5.307, 20.028], [6.545, 5.545, 22.253], [1.294, 2.048, 22.25], [6.301, 2.029, 19.95], [1.382, 8.951, 20.144], [1.695, 10.004, 17.752], [1.295, 9.047, 22.248], [1.578, 5.051, 16.168], [10.356, 2.045, 23.777], [2.448, 0.102, 19.55], [8.966, 2.487, 14.479], [2.664, 9.05, 23.722], [2.662, 5.551, 23.724], [3.958, 0.295, 23.353], [5.69, 4.021, 19.486], [1.678, 2.006, 20.076], [2.373, 3.941, 19.664], [4.735, 2.742, 15.516], [7.514, 4.317, 15.38], [3.577, 4.733, 16.609], [5.726, 8.16, 16.874], [2.708, 7.297, 21.765], [3.958, 0.863, 18.318], [5.103, 5.544, 23.775], [9.34, 7.866, 19.292], [7.912, 5.548, 23.729], [5.676, 6.74, 15.363], [3.38, 2.568, 17.033], [0.178, 3.798, 21.963], [4.006, 3.157, 18.859], [0.179, 7.297, 21.962], [10.356, 9.047, 23.776], [9.209, 7.296, 23.355], [7.657, 7.086, 17.384], [1.133, 5.548, 20.089], [8.953, 6.102, 16.253], [5.374, 4.422, 13.549], [0.686, 7.262, 19.098], [3.957, 3.794, 23.353], [7.958, 0.297, 21.771], [6.712, 9.106, 20.172], [7.914, 2.048, 23.73], [7.96, 7.296, 21.771], [5.403, 4.696, 15.828], [2.588, 7.184, 18.428], [6.546, 2.047, 22.255], [6.514, 9.876, 17.599], [1.698, 3.596, 17.774], [4.029, 9.088, 16.556], [2.708, 0.297, 21.767], [5.43, 0.297, 21.963], [9.211, 0.295, 23.354], [0.179, 0.297, 21.959], [1.293, 5.548, 22.249], [3.835, 7.326, 19.85], [5.105, 2.046, 23.78], [6.546, 9.046, 22.253], [5.676, 0.143, 19.24], [5.432, 7.296, 21.962], [9.208, 3.796, 23.357], [7.914, 9.049, 23.728], [7.488, 7.386, 19.519], [2.706, 3.797, 21.769], [10.355, 5.547, 23.778], [4.577, 0.796, 12.785], [2.799, 0.944, 15.878], [7.238, 3.116, 13.227], [0.118, 3.575, 13.513], [3.268, 1.869, 13.971], [9.074, 10.045, 12.15], [6.135, 4.398, 17.644], [8.953, 10.242, 16.478], [1.289, 8.817, 10.694], [1.808, 3.483, 14.936], [8.164, 2.04, 17.012], [1.842, 9.191, 15.206], [4.107, 9.421, 19.894], [2.376, 6.587, 15.205], [5.531, 7.423, 13.306], [9.125, 2.433, 19.403]]}, "run_times": ["melt and quench of 2 cells with the learned potential PET-MAD, 64 runs (160 atoms): 1,968 to 5,215 s each on 4 vCPUs (AMD EPYC, Intel Xeon).", "r²SCAN relaxation, 125 runs (160 atoms): 128 to 1,288 s each on 16 vCPUs (AMD EPYC, Intel Xeon).", "HSE06 single point, 4 runs (160 atoms): 514 to 918 s each on 16 vCPUs (AMD EPYC, Intel Xeon)."]}